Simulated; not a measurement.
{"formula": "Cd2Cr3O8", "space_group": "P-1", "property": "magnetic ground state among collinear orders", "method": {"name": "r²SCAN+U (U = 1 eV on Cr)", "program": "dft", "known_error": "On oxides and halides with a U in our tests, it told rightly whether a magnet has a net moment or is an antiferromagnet in 158 of 184, missed measured ordered moments by 0.3 μB on average, and gave an order to 10 of 11 that really have none. Its competing phases and elements may have used any of our builds. Put on one zero, their energies agreed within 0.13 meV per atom in nine of ten, but about one magnetic run in fifty ended in another state."}, "notes": ["The moments are spins alone, and a site's is that within a sphere whose radius is about 0.4 of its atom's shortest bond.", "A label such as Cr1 counts that element's sites, in the structure's order.", "With a U, an order of the d orbitals can distort a crystal far more than it really does."], "caution": "Some of these results are doubtful; see the notes after them.", "values": {"magnetic_order": "ferromagnetic", "kind_of_order_is_decided_in_this_method": true, "net_moment_μB_per_formula_unit": 6.0, "magnetisation_T": 0.47, "site_moments_μB": {"Cr1": 1.79, "Cr2": 1.7, "O4": -0.09, "O1": -0.11, "O2": -0.06}, "list_of_orders": [{"order": "parallel spins", "energy_meV_per_magnetic_atom": 0}, {"order": "spins opposed in none of the Cr2–Cr2 pairs at 2.81 Å, none of the Cr1–Cr2 pairs at 2.89 Å and all at 5.23 Å", "energy_meV_per_magnetic_atom": 2.1}, {"order": "spins opposed in none of the Cr2–Cr2 pairs at 2.81 Å, all of the Cr1–Cr2 pairs at 2.89 Å and none at 5.23 Å", "energy_meV_per_magnetic_atom": 25}, {"order": "spins opposed in all of the Cr2–Cr2 pairs at 2.81 Å, none of the Cr1–Cr2 pairs at 2.89 Å and none at 5.23 Å", "energy_meV_per_magnetic_atom": 27}]}, "structure": {"cell": {"a": 4.989, "b": 5.892, "c": 6.169, "alpha": 116.93, "beta": 109.55, "gamma": 90.57}, "sites": [["Cd", "2i", 0.1749, 0.716, 0.4377], ["Cr", "1a", 0, 0, 0], ["Cr", "2i", 0.4905, 0.7412, 0.0062], ["O", "2i", 0.0993, 0.1306, 0.8086], ["O", "2i", 0.1043, 0.68, 0.7903], ["O", "2i", 0.4178, 0.0949, 0.2002], ["O", "2i", 0.4627, 0.6078, 0.2069]], "relaxed_in": "r²SCAN+U (U = 1 eV on Cr)", "starting_structure": "a calculated one from the Open Quantum Materials Database"}, "ground_state": {"method": "r²SCAN+U", "program": "dft", "energy_above_hull_meV_per_atom": 57}, "notes_on_the_results": {"notes": ["By their coarse meshes of k-points, the list's energies can be several meV off.", "The crystal's relaxation began in space group C2/m with 13 atoms in the primitive cell, and didn't keep that symmetry.", "This is the lowest state found from 19 collinear starts. The list's distances and energies, per Cr, are from rougher runs with fewer k-points, on the structure relaxed from parallel spins. With the full k-points, and relaxed only where that promised a gain, the best other state lies 2.1 meV per Cr higher. The list leaves out further states, from +26 up.", "The electrons with a U may settle in several states, and this is the lowest that a search found in this cell. The orbitals with a U have less symmetry than the starting structure, and the atoms were free to follow. A run that starts from free atoms' orbitals, with high parallel spins, ends instead in a metal. That lies 3 meV per atom above the lowest state that a search of the orbitals finds, with both on a starting guess that a learned potential had relaxed and DFT hadn't.", "In our tests on oxides of tetravalent or pentavalent Cr, so narrow a gap in r²SCAN with a U was typically a quarter of HSE06's. So it may be several times too narrow, though the only one that we could set against measurement was too wide."]}}